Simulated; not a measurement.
{"formula": "ZrTi3Ni12", "space_group": "P4/mmm", "property": "orbital make-up of the electronic states", "method": {"name": "r²SCAN, with Löwdin's projections of the states", "program": "our DFT code", "known_error": "In our tests on 61 crystals, our DFT code and VASP agreed within 0.05 eV on a centre and 1 point on a share nine times in ten, but another choice of orbitals often changes a share by 10 to 60% of itself, and typically moves a centre by 0.1 eV, or by 0.3 for an early metal's d and 0.7 for a metal's p."}, "notes": ["Our DFT code projects the states on free atoms' orbitals, made orthogonal by Löwdin's method, and our own script averages over energy, so counts and shares are approximate.", "A shell's centre is the mean energy of the middle 80% of its filled states, over all its element's atoms, and its marks are the means around their 10% and 90% points. Its count includes its share of the bonds, so a formally empty shell has one too.", "Energies are from the Fermi level, and states are counted down to −12 eV, or −17 for Zr 4d and Ti 3d. A shell may have gaps between its marks, so its centre is a mean and needn't be a level. Weight in a distant band can pull a mark far out, and the centre too.", "Densities of states are of both spins, and are converged to about 5%, except beside narrow peaks and in dips. Those at the Fermi level are averaged over about 0.1 eV, so beside a steep edge they take in its tail.", "The rest of the states lies in shells that aren't named, such as most elements' outer s, or in no orbital, as between the atoms. Most metals' empty p shells aren't projected on, so their neighbours' counts and shares take in part of that weight."], "structure": {"cell": {"a": 3.614, "c": 14.397}, "sites": [["Zr", "1a", 0, 0, 0], ["Ti", "1b", 0, 0, 0.5], ["Ti", "2g", 0, 0, 0.2548], ["Ni", "1c", 0.5, 0.5, 0], ["Ni", "1d", 0.5, 0.5, 0.5], ["Ni", "2h", 0.5, 0.5, 0.2549], ["Ni", "4i", 0, 0.5, 0.133], ["Ni", "4i", 0, 0.5, 0.3774]], "relaxed_in": "r²SCAN", "starting_structure": "a calculated one from the Alexandria database"}, "values": {"filled_shells": {"Zr 4d": {"electrons_per_atom": 3.3, "centre_eV": -3.97, "lower_mark_eV": -5.6, "upper_mark_eV": -1.9}, "Ti 3d": {"electrons_per_atom": 2.9, "centre_eV": -3.46, "lower_mark_eV": -5.3, "upper_mark_eV": -1.6}, "Ni 3d": {"electrons_per_atom": 8.8, "centre_eV": -2.82, "lower_mark_eV": -4.4, "upper_mark_eV": -1.5}}, "states_at_the_fermi_level_per_eV_per_atom": 0.19, "mean_states_per_eV_per_atom_in_ranges_from_the_fermi_level": {"−1.5 to 0 eV": 0.51, "−0.3 to 0 eV": 0.079, "0 to 0.3 eV": 1.13, "0 to 1.5 eV": 1.25}, "shares_at_the_fermi_level_percent": {"Ti 3d": 37, "Ni 3d": 30, "Zr 4d": 4, "the rest": 28}, "states_at_the_fermi_level_per_eV_per_atom_of_its_element": {"Zr 4d": 0.12, "Ti 3d": 0.38, "Ni 3d": 0.077}}, "ground_state": {"method": "r²SCAN", "program": "our DFT code", "energy_above_hull_meV_per_atom": 31, "magnetic_order": "none"}, "notes_on_the_results": {"notes": ["Within 1.5 eV of the Fermi level the density of states, per eV and atom and averaged over about 0.1 eV, is highest (2.53) at +0.50 eV. It stays above half of that from +0.18 to +0.83 eV. Within 1.5 eV of the Fermi level it is lowest (0.040) at −0.40 eV."]}, "run_times": {"this_property": ["Our DFT code, r²SCAN single point with density of states (16 atoms, 300 k-points, 1,620-point k-mesh for the density of states): 82 s on 16 vCPUs (Intel Xeon)."]}}